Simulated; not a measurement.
{"material": "amorphous Hf₆₇Si₂₈Al₅ oxynitride with 50% N", "nominal_atomic_percent": {"Al": 1.94, "Hf": 25.97, "N": 30.62, "O": 30.62, "Si": 10.85}, "how_its_cells_were_made": "The learned potential PET-MAD-S 1.6 cooled 6 melts of about 98 atoms (starting temperature 4200 to 4500 K) at 93 to 99 K/ps, with its pressure corrected to DFT's, to 45% of their starting temperature, and then to 300 K in a few ps. VASP, in r²SCAN+rVV10 without spin, then relaxed each glass's atoms and volume at 0 K. Springs kept the hot anions from pairing. So fast a quench leaves more disorder than a real glass has, and the composition may really crystallise or unmix.", "cell": "Number 4 of 6. One cell's values scatter about the glass's.", "atoms_in_the_cell": {"Al": 2, "Hf": 26, "N": 30, "O": 30, "Si": 10}, "structure": {"method": "A learned potential's quench, last relaxed in r²SCAN+rVV10 by our DFT code.", "cubic_cell_side_angstrom": 10.808, "positions_angstrom": {"Al": [[6.28, 2.64, 4.3], [2.01, 9.25, 0.21]], "Hf": [[9.87, 5.74, 10.15], [4.58, 7.99, 8.86], [7.44, 4.21, 10.7], [7.39, 6.4, 1.72], [2.2, 3.6, 1.25], [0.8, 5.17, 5.56], [0.43, 7.6, 7.61], [4.95, 9.37, 1.9], [8.89, 2.63, 2.09], [10.48, 5.24, 2.59], [7.42, 8.85, 10.52], [8.65, 3.86, 5.63], [4.68, 4.6, 9.93], [0.71, 1.12, 2.82], [2.62, 10.22, 6.24], [5.19, 5.02, 6.68], [2.13, 7.9, 3.0], [4.24, 1.85, 7.35], [3.37, 2.7, 4.17], [4.74, 5.7, 3.64], [1.37, 0.94, 9.44], [8.63, 6.9, 4.75], [7.04, 1.41, 9.62], [10.78, 9.33, 5.08], [7.51, 6.6, 8.13], [0.75, 1.99, 6.29]], "N": [[4.28, 6.45, 5.46], [10.33, 3.81, 6.87], [1.87, 6.41, 6.8], [5.92, 5.25, 0.71], [6.68, 1.3, 5.54], [10.34, 7.44, 5.78], [8.83, 4.66, 1.38], [0.96, 0.5, 4.83], [5.35, 6.12, 8.57], [3.51, 8.66, 7.25], [5.18, 0.49, 0.84], [0.49, 10.26, 10.55], [6.78, 8.57, 8.47], [5.22, 9.12, 10.5], [5.02, 3.75, 5.03], [1.91, 3.4, 5.39], [9.69, 5.09, 4.55], [7.99, 6.68, 10.33], [2.35, 1.15, 7.53], [9.81, 0.84, 1.69], [9.27, 6.97, 2.7], [5.23, 0.75, 8.79], [2.21, 8.58, 4.94], [7.32, 5.11, 6.56], [9.24, 3.93, 9.51], [8.34, 10.76, 10.08], [4.04, 0.84, 5.41], [0.17, 3.13, 2.6], [7.11, 2.36, 0.81], [9.13, 9.04, 1.02]], "O": [[5.3, 2.24, 2.91], [0.68, 9.56, 7.06], [1.32, 6.08, 3.65], [1.34, 7.61, 1.06], [0.33, 9.12, 2.99], [6.72, 6.08, 3.62], [4.09, 7.4, 2.73], [9.54, 6.63, 8.26], [5.55, 10.25, 3.58], [2.86, 7.79, 10.08], [9.4, 1.67, 5.61], [6.65, 8.26, 1.62], [8.3, 10.3, 6.82], [2.88, 9.52, 1.79], [4.11, 3.75, 7.94], [5.84, 9.66, 6.09], [7.89, 3.05, 3.79], [2.99, 10.52, 10.02], [4.26, 3.01, 0.53], [1.61, 2.49, 10.55], [2.54, 1.85, 2.43], [6.31, 3.4, 9.26], [10.64, 1.71, 8.33], [8.93, 9.09, 4.06], [2.98, 5.29, 10.8], [7.59, 7.76, 6.28], [0.75, 5.25, 0.76], [0.82, 6.55, 9.47], [3.35, 4.35, 2.87], [8.18, 2.05, 7.78]], "Si": [[7.1, 9.16, 6.94], [8.13, 1.04, 6.38], [4.63, 10.7, 10.16], [9.56, 8.63, 2.55], [1.87, 6.53, 10.72], [5.54, 0.07, 5.06], [9.65, 3.0, 8.21], [5.42, 2.08, 1.29], [9.7, 10.51, 0.38], [3.04, 7.45, 6.09]]}}, "density": {"method": "The volume that VASP's r²SCAN+rVV10 gave after the learned potential's quench.", "known_error": "It was 4% from the measured density (root mean square) in 45 oxide glasses and dense films.", "g_per_cm3": 7.73}, "thermal_conductivity": {"method": "Calculated by the harmonic theory of Allen and Feldman, in r²SCAN+rVV10 without spin, by our plane-wave PAW DFT code. That relaxed the cell's atoms again at its volume, to 0.003 eV/Å, and found its force constants by perturbation theory, at 500 eV and Γ. They were interpolated to 4×4×4 wavevectors, with the long-ranged forces of the Born charges. A mode's diffusivity sums its couplings to the others by the heat flux, and we gave that sum's delta function a Gaussian's standard deviation of 1.3 meV, which is four spacings of the lower half of the modes. The modes have Bose–Einstein statistics, and the structure is frozen at every temperature. Anharmonicity, the long free paths of sound waves, any electrons' heat and a film's interfaces are left out.", "known_error": "It usually reads low, and it failed its check on films. For about 55 bulk oxide glasses at room temperature, it gave a median 0.8 of the measured value, and 0.65 to 1.1 for eight in ten. About a quarter of those were measured as diffusivities, which we multiplied by our own heat capacities. For 19 oxide and nitride films the median was 0.8 too, but that range was 0.5 to 1.6, and it predicted the changes between one laboratory's films no better than assuming none. In–Zn and In–Ga–Zn oxides read 0.45 to 0.75, and no oxide of Hf or Zr could be checked. Other temperatures are nearly unchecked, and the cold values can be much lower still, as Si₃N₄'s was at 100 K.", "at_300_k_w_per_m_k": 0.666, "along_x_y_and_z_at_300_k_w_per_m_k": [0.661, 0.675, 0.663], "by_temperature_w_per_m_k": {"100 K": 0.317, "150 K": 0.437, "200 K": 0.535, "250 K": 0.61, "300 K": 0.666, "400 K": 0.741, "500 K": 0.785, "600 K": 0.812}}, "dielectric_response": {"method": "Perturbation theory in r²SCAN+rVV10 by our DFT code, on a shifted 2×2×2 mesh, with the ions' part from the harmonic modes at Γ. One soft mode can dominate that part in a cell.", "known_error": "These weren't themselves checked against measurements. In 356 oxide cells both constants were a median 2% above those of a method in VASP, whose static constant erred by about 25% against measured oxides. That one was 1.6 to 1.8 times too high for five of nine films with much La or Zr, and only 0.4 to 0.6 of the four highest measured constants, those of Nb₂O₅, SrTa₂O₆, LaLuO₃ and a bismuth borate.", "electronic_dielectric_constant": 5.0, "static_dielectric_constant": 17.7, "mean_born_charges_e": {"Al": 2.91, "Hf": 4.67, "N": -3.0, "O": -2.42, "Si": 3.55}}, "run_times": ["r²SCAN+rVV10 relaxation, perturbation theory with a field and Allen–Feldman sums in our DFT code (98 atoms): 720 s on 16 vCPUs (AMD EPYC)."]}